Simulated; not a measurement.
{"formula": "BaAs", "space_group": "C2/m", "property": "electric field gradients and quadrupole couplings", "method": {"name": "r²SCAN+rVV10", "program": "dft", "known_error": "In our tests on 74 crystals, 83 quadrupole couplings of various elements lay typically 10% from the measured ones, and within 25% four times in five, though small ones can be far off."}, "notes": ["The gradients are for atoms at rest. Vzz is the tensor's principal value of largest size. A coupling is the size of eQVzz/h, for the isotope's tabulated quadrupole moment Q (Stone, IAEA, INDC(NDS)-0833, 2021)."], "caution": "The crystal's structure or ground state is in some doubt; see the notes after the results.", "values": {"sites": {"Ba": {"Vzz_1e21_V_per_m2": 6.39, "asymmetry": 0.32, "isotope": "137Ba", "quadrupole_coupling_size_MHz": 36.5, "highest_NQR_line_MHz": 18.5}, "As": {"Vzz_1e21_V_per_m2": 29.0, "asymmetry": 0.02, "Vzz_axis": "towards a neighbouring As", "isotope": "75As", "quadrupole_coupling_size_MHz": 218, "highest_NQR_line_MHz": 109}}}, "structure": {"cell": {"a": 11.557, "b": 4.567, "c": 5.058, "beta": 99.04}, "sites": [["Ba", "4i", 0.1262, 0, 0.2301], ["As", "4i", 0.4115, 0, 0.3236]], "relaxed_in": "r²SCAN+rVV10", "starting_structure": "a calculated one from the Alexandria database"}, "ground_state": {"method": "r²SCAN+rVV10", "program": "dft", "energy_above_hull_meV_per_atom": 38, "magnetic_order": "none"}, "notes_on_the_results": {"notes": ["By Löwdin's projections, As's p orbital along the axis of Vzz holds 0.95 electrons, and the two across it 1.41 each on average. These counts move charge from anions to cations, so they compare only between sites with like neighbours, and to about 0.03 electron. In our tests such counts followed large changes of a gradient, but not always those of about 10%.", "The remaining notes are on the crystal's structure and ground state.", "Another structure of this formula, one built by analogy with a form of SrAs, in space group P-62m, lies 37 meV per atom below the crystal.", "In r²SCAN+rVV10, a gap as narrow as this crystal's is often half the real one, or less."]}, "run_times": {"this_property": ["r²SCAN+rVV10 single point with electric field gradients (4 atoms, 320 k-points): 20 s on 4 vCPUs (Intel Xeon).", "r²SCAN+rVV10 single point (4 atoms, 320 k-points): 10 s on 4 vCPUs (AMD EPYC).", "Together these used 2.0 vCPU-minutes."]}}